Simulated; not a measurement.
{"material": "amorphous SiO₂/largely crystalline HfO₂ with an oxide layer of 75% Sc and 25% Ba", "family": "dipole layers between amorphous silica and largely crystalline hafnia", "design": {"dopant": "Ba", "codopant": "Sc", "share": 75}, "added_cations_1e14_per_cm2": {"Ba": 1.81, "Sc": 5.44}, "method": "Learned potentials made this structure. NEP89 quenched the two films, and PET-MAD relaxed them, and then, with every mass set to 25 u, melted the middle of the stack at 5000 K, held it at 3200 K for 4.5 ps, cooled it to 1400 K in 9 ps and then to 100 K, and relaxed it. r²SCAN at 500 eV (PAW, Γ point, dipole correction) then relaxed it for up to 12 steps, towards 0.12 eV/Å. Atoms tagged 0 stayed where the potentials put them, and those tagged 2 moved as one body. The undoped stacks' and crystalline oxides' values were calculated beforehand in the DFT code, with the same PAW files. A threshold shift is the vacuum step of a blank, which is the same stack with a layer of HfO₂, less this stack's.", "check_against_measurements": "This method missed its check: for six elements, differences between mean shifts were 0.32 V off, where 0.25 was allowed and predicting no change gives 0.44. That supports a large change's direction, and not its size. The other quantities are unchecked. No measured shift was compared for Ba. Measured with Sc alone, in other stacks: −0.05 V for a whole film of its oxide, with fixed charge taken out (Adachi et al., ECS Transactions 11(4), 157, 2007).", "limits": "There is no silicon channel, gate metal or fixed charge, and the layer was put at the interface by hand. The potentials have no explicit long-range electrostatics. PET-MAD's energies favour large dipoles more than r²SCAN's do, so it probably exaggerates differences between layers. The slab's free faces can set its gap. The melt's height is fixed by an assumed volume for each oxide, which the added thickness mostly repeats.", "note": "This is one small glass. Its step scatters from glass to glass by 0.6 to 1.2 V, depending on the layer, so only the mean of many is a prediction. A state's shares are as the DFT code divides it among the atoms, and another division would give other shares.", "zero_of_the_shifts": "The blank only adds HfO₂ to HfO₂, which should shift nothing, yet its vacuum step lies 0.26 ± 0.05 V from that of the stack with no layer, for an unknown cause. So the zero of these shifts is unsure by about that much, and those from the blank were mostly more negative than the measured ones.", "threshold_shift_of_all_cells_V": {"mean": -0.555, "standard_error": 0.081, "cells": 128, "mean_from_the_stack_with_no_layer": -0.291}, "r2SCAN": {"vacuum_step_hafnia_less_silica_eV": -1.833, "slab_gap_eV": 3.836, "highest_filled_state_shares": {"Si": 0.0, "O": 0.93, "Hf": 0.02, "Sc": 0.04, "Ba": 0.01}, "lowest_empty_state_shares": {"Si": 0.0, "O": 0.41, "Hf": 0.58, "Sc": 0.0, "Ba": 0.0}, "threshold_shift_V": 0.353, "largest_force_left_eV_per_angstrom": 0.091, "dopants": {"Ba": {"effective_coordination_number": 6.67, "oxygen_bond_angstrom": 2.783, "share_of_its_oxygens_on_Si": 0.36, "share_of_its_oxygens_on_Hf": 0.64}, "Sc": {"effective_coordination_number": 4.81, "oxygen_bond_angstrom": 2.051, "share_of_its_oxygens_on_Si": 0.5, "share_of_its_oxygens_on_Hf": 0.45}}, "Si_O_Si_bridges": 43, "oxygens_on_one_Si": 10, "O_O_bonds": 0}, "structure_from_the_learned_potentials": {"cell_angstrom": [10.5, 10.5, 29.0], "elements": "Si O Si O O O O O O Si O O Si O O O Si O O O Si O O O Si O O O O O Si O Si Si Si Si Si Si O O O O O Si Si O O O Si O O Si O Si Si O O Si O Si O O O O Si O O O O O Si O O Hf O O O O O O O O Hf Hf O Hf O O Hf O O O O O O O O O Hf Hf Hf Hf Hf Hf Hf O Hf O O O O O Hf Hf Hf Hf O O O Hf O O O Hf O O O Hf O O O O O Hf Hf O O O O Hf O Hf O O Sc O O Ba O O O O Sc Ba O O Sc O Sc Sc O Sc O", "tags": "0010100110000100011111110000010100001110001101101101011001100100011011102112212211121121212121122212121112211112112122112222112222121221121212211111111111111111111", "positions_angstrom": [[4.132, 8.754, 5.996], [2.688, 8.373, 5.294], [9.45, 9.402, 13.455], [7.721, 10.191, 6.357], [5.154, 1.922, 13.024], [3.812, 10.216, 6.603], [1.936, 1.716, 6.114], [1.78, 0.037, 10.592], [5.506, 8.138, 11.38], [5.612, 3.394, 6.707], [0.353, 2.418, 8.204], [10.269, 0.332, 6.71], [8.254, 7.881, 8.531], [9.43, 2.618, 10.403], [8.756, 3.938, 7.966], [3.432, 5.638, 8.414], [9.342, 2.672, 8.797], [4.315, 10.301, 10.261], [3.318, 3.765, 12.994], [7.538, 4.177, 10.169], [4.149, 8.771, 10.807], [5.664, 5.784, 10.238], [8.23, 3.727, 12.681], [1.546, 6.341, 10.187], [0.407, 1.832, 6.665], [3.043, 1.366, 8.383], [9.001, 9.326, 8.514], [4.945, 4.82, 6.284], [0.233, 7.231, 5.615], [0.498, 9.66, 12.804], [9.237, 6.753, 6.054], [3.602, 7.92, 9.589], [8.638, 3.799, 6.339], [2.546, 6.866, 9.039], [3.883, 5.871, 6.859], [1.753, 7.31, 6.141], [0.539, 6.07, 11.448], [5.717, 2.15, 14.545], [3.17, 2.054, 11.008], [9.83, 2.774, 5.838], [2.514, 5.866, 5.964], [5.71, 3.415, 8.312], [0.197, 2.609, 13.237], [1.974, 9.921, 12.099], [7.04, 8.724, 6.138], [5.194, 6.026, 12.966], [3.049, 0.641, 17.538], [8.46, 1.379, 8.319], [5.98, 4.204, 9.806], [9.194, 0.281, 14.289], [4.424, 7.41, 6.884], [8.544, 7.705, 11.527], [5.634, 8.903, 5.333], [5.931, 6.576, 11.658], [8.763, 3.889, 11.187], [9.16, 6.843, 7.677], [8.917, 5.226, 5.626], [3.081, 0.852, 9.944], [7.995, 7.511, 10.032], [3.354, 1.25, 6.815], [6.888, 8.104, 7.659], [10.124, 7.417, 11.616], [7.098, 3.296, 6.042], [4.581, 2.198, 6.303], [8.854, 0.055, 7.469], [2.972, 8.652, 11.97], [5.199, 3.424, 10.951], [1.863, 7.658, 7.761], [7.501, 6.676, 12.251], [7.314, 1.96, 14.779], [4.189, 2.79, 12.025], [8.114, 7.74, 5.391], [9.14, 1.606, 23.652], [3.636, 0.209, 19.366], [7.125, 3.234, 18.026], [6.331, 1.603, 23.702], [9.141, 5.108, 23.65], [4.773, 6.074, 16.22], [1.401, 3.355, 21.89], [3.896, 8.604, 23.653], [0.308, 10.067, 17.974], [1.303, 6.004, 17.585], [1.013, 3.191, 19.754], [10.435, 10.353, 23.279], [7.688, 1.569, 20.093], [1.151, 1.25, 17.052], [3.891, 1.611, 23.648], [5.094, 9.376, 18.738], [7.768, 1.605, 22.179], [1.672, 3.352, 17.844], [3.932, 6.854, 21.693], [4.483, 4.156, 18.647], [9.147, 8.606, 23.652], [5.275, 0.816, 15.405], [10.02, 4.531, 15.099], [3.888, 5.108, 23.654], [6.33, 5.104, 23.703], [3.926, 3.362, 21.693], [6.006, 3.436, 19.577], [5.185, 6.855, 23.279], [5.074, 7.917, 17.136], [2.52, 5.106, 22.177], [8.718, 2.159, 18.387], [8.227, 6.697, 19.136], [1.7, 6.939, 19.372], [6.651, 3.355, 21.889], [10.438, 6.855, 23.274], [10.332, 7.74, 19.403], [7.892, 8.752, 20.0], [7.708, 0.368, 17.711], [1.934, 5.075, 20.079], [9.177, 3.354, 21.695], [10.438, 4.564, 17.057], [3.329, 5.14, 17.388], [7.768, 5.105, 22.179], [0.122, 9.752, 19.812], [9.18, 10.353, 21.695], [1.081, 5.106, 23.7], [7.382, 5.084, 20.057], [6.765, 10.331, 19.396], [1.081, 1.604, 23.706], [6.337, 8.606, 23.704], [6.654, 10.354, 21.887], [5.18, 3.355, 23.277], [5.302, 3.585, 15.107], [3.663, 8.735, 15.9], [6.656, 6.856, 21.892], [5.188, 10.353, 23.277], [1.404, 10.355, 21.891], [3.931, 10.352, 21.696], [5.244, 1.37, 19.59], [9.181, 6.856, 21.693], [9.805, 3.89, 18.909], [2.523, 8.606, 22.179], [2.517, 1.606, 22.18], [2.402, 1.647, 20.103], [2.512, 5.0, 15.445], [1.407, 6.857, 21.885], [1.82, 2.188, 15.334], [10.431, 3.354, 23.279], [6.703, 7.124, 18.074], [7.772, 8.605, 22.18], [1.087, 8.604, 23.702], [2.14, 8.965, 19.965], [9.025, 2.898, 14.238], [3.479, 6.957, 18.335], [10.404, 1.452, 19.504], [1.316, 7.609, 15.24], [8.423, 9.183, 12.203], [9.429, 8.148, 14.437], [1.303, 10.268, 15.639], [2.627, 0.345, 13.272], [4.284, 5.054, 14.379], [7.631, 6.435, 15.171], [6.509, 8.772, 15.905], [1.237, 5.719, 12.848], [0.84, 0.95, 14.068], [9.831, 2.323, 16.684], [7.283, 0.038, 15.716], [1.452, 3.997, 13.964], [9.925, 4.996, 11.007], [3.382, 0.057, 15.437], [9.074, 5.971, 17.445]]}, "structure_after_r2SCAN": {"cell_angstrom": [10.5, 10.5, 29.0], "elements": "Si O Si O O O O O O Si O O Si O O O Si O O O Si O O O Si O O O O O Si O Si Si Si Si Si Si O O O O O Si Si O O O Si O O Si O Si Si O O Si O Si O O O O Si O O O O O Si O O Hf O O O O O O O O Hf Hf O Hf O O Hf O O O O O O O O O Hf Hf Hf Hf Hf Hf Hf O Hf O O O O O Hf Hf Hf Hf O O O Hf O O O Hf O O O Hf O O O O O Hf Hf O O O O Hf O Hf O O Sc O O Ba O O O O Sc Ba O O Sc O Sc Sc O Sc O", "tags": "0010100110000100011111110000010100001110001101101101011001100100011011102112212211121121212121122212121112211112112122112222112222121221121212211111111111111111111", "positions_angstrom": [[4.132, 8.754, 5.996], [2.688, 8.373, 5.294], [9.334, 9.459, 13.332], [7.721, 10.191, 6.357], [4.98, 1.958, 13.005], [3.812, 10.216, 6.603], [1.936, 1.716, 6.114], [1.71, 0.045, 10.484], [5.457, 8.179, 11.382], [5.612, 3.394, 6.707], [0.353, 2.418, 8.204], [10.269, 0.332, 6.71], [8.254, 7.881, 8.531], [9.35, 2.647, 10.403], [8.756, 3.938, 7.966], [3.432, 5.638, 8.414], [9.342, 2.672, 8.797], [4.259, 10.337, 10.303], [3.222, 3.866, 12.868], [7.506, 4.28, 10.113], [4.098, 8.795, 10.805], [5.58, 5.801, 10.226], [8.091, 3.856, 12.622], [1.516, 6.351, 10.149], [0.407, 1.832, 6.665], [3.043, 1.366, 8.383], [9.001, 9.326, 8.514], [4.945, 4.82, 6.284], [0.233, 7.231, 5.615], [0.389, 9.694, 12.678], [9.237, 6.753, 6.054], [3.592, 7.936, 9.578], [8.638, 3.799, 6.339], [2.546, 6.866, 9.039], [3.883, 5.871, 6.859], [1.753, 7.31, 6.141], [0.488, 6.125, 11.385], [5.606, 2.243, 14.491], [3.075, 2.109, 10.947], [9.83, 2.774, 5.838], [2.514, 5.866, 5.964], [5.71, 3.415, 8.312], [0.034, 2.733, 13.116], [1.87, 9.931, 11.986], [7.04, 8.724, 6.138], [5.146, 6.077, 12.928], [2.919, 0.854, 17.29], [8.46, 1.379, 8.319], [5.943, 4.231, 9.784], [9.08, 0.343, 14.136], [4.424, 7.41, 6.884], [8.478, 7.728, 11.474], [5.634, 8.903, 5.333], [5.881, 6.611, 11.621], [8.699, 3.95, 11.151], [9.16, 6.843, 7.677], [8.917, 5.226, 5.626], [3.034, 0.874, 9.926], [7.923, 7.472, 9.999], [3.354, 1.25, 6.815], [6.888, 8.104, 7.659], [10.061, 7.461, 11.521], [7.098, 3.296, 6.042], [4.581, 2.198, 6.303], [8.854, 0.055, 7.469], [2.875, 8.663, 11.926], [5.183, 3.409, 10.919], [1.863, 7.658, 7.761], [7.447, 6.711, 12.22], [7.205, 2.043, 14.634], [4.097, 2.847, 11.956], [8.114, 7.74, 5.391], [8.957, 1.832, 23.39], [3.489, 0.421, 19.107], [7.001, 3.436, 17.74], [6.148, 1.83, 23.44], [8.958, 5.334, 23.387], [4.602, 6.228, 16.056], [1.218, 3.581, 21.628], [3.713, 8.831, 23.391], [0.156, 10.316, 17.75], [1.163, 6.266, 17.358], [0.841, 3.396, 19.514], [10.252, 10.579, 23.016], [7.499, 1.829, 19.829], [1.036, 1.448, 16.799], [3.708, 1.837, 23.386], [4.946, 9.59, 18.484], [7.585, 1.832, 21.917], [1.523, 3.564, 17.617], [3.749, 7.08, 21.431], [4.363, 4.341, 18.457], [8.964, 8.833, 23.39], [5.183, 0.922, 15.367], [9.912, 4.721, 14.915], [3.705, 5.334, 23.391], [6.147, 5.33, 23.441], [3.743, 3.588, 21.431], [5.919, 3.625, 19.32], [5.002, 7.081, 23.016], [4.922, 8.091, 16.925], [2.337, 5.332, 21.915], [8.58, 2.343, 18.112], [8.09, 6.933, 18.917], [1.547, 7.18, 19.135], [6.468, 3.582, 21.627], [10.255, 7.081, 23.012], [10.173, 7.994, 19.184], [7.7, 8.972, 19.764], [7.601, 0.533, 17.496], [1.77, 5.294, 19.812], [8.994, 3.58, 21.433], [10.328, 4.813, 16.848], [3.178, 5.327, 17.244], [7.585, 5.332, 21.916], [-0.026, 10.0, 19.577], [8.997, 10.58, 21.432], [0.898, 5.332, 23.438], [7.246, 5.296, 19.809], [6.598, 10.554, 19.147], [0.898, 1.83, 23.444], [6.154, 8.833, 23.442], [6.471, 10.58, 21.624], [4.998, 3.582, 23.014], [5.195, 3.684, 15.033], [3.53, 8.896, 15.679], [6.473, 7.083, 21.63], [5.005, 10.58, 23.015], [1.221, 10.582, 21.628], [3.748, 10.578, 21.434], [5.081, 1.58, 19.341], [8.998, 7.083, 21.43], [9.65, 4.073, 18.647], [2.34, 8.832, 21.917], [2.334, 1.832, 21.917], [2.213, 1.84, 19.84], [2.367, 5.077, 15.324], [1.224, 7.083, 21.622], [1.737, 2.304, 15.077], [10.248, 3.58, 23.017], [6.566, 7.308, 17.855], [7.59, 8.832, 21.918], [0.905, 8.83, 23.44], [1.99, 9.205, 19.71], [8.906, 3.042, 14.175], [3.346, 7.167, 18.162], [10.205, 1.67, 19.317], [1.277, 7.694, 14.903], [8.327, 9.233, 12.071], [9.319, 8.204, 14.302], [1.171, 10.425, 15.45], [2.501, 0.408, 13.119], [4.157, 5.128, 14.284], [7.473, 6.518, 15.039], [6.378, 8.876, 15.682], [1.21, 5.853, 12.784], [0.688, 1.036, 13.854], [9.7, 2.497, 16.406], [7.194, 0.114, 15.518], [1.345, 4.075, 13.825], [9.907, 5.009, 10.987], [3.263, 0.222, 15.209], [8.956, 6.19, 17.248]]}, "run_times": ["melt and quench of 2 cells with the learned potential PET-MAD, 64 runs (163 atoms): 2,089 to 5,390 s each on 4 vCPUs (AMD EPYC, Intel Xeon).", "r²SCAN relaxation, 128 runs (163 atoms): 116 to 1,160 s each on 16 vCPUs (AMD EPYC, Intel Xeon).", "HSE06 single point, 4 runs (163 atoms): 442 to 1,558 s each on 16 vCPUs (AMD EPYC, Intel Xeon)."]}